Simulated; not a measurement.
{"formula": "MoPt12In3", "space_group": "P4/mmm", "property": "magnetic ground state among collinear orders", "method": {"name": "r²SCAN", "program": "dft", "known_error": "On metals with no moment on V to Ni or in an f shell in our tests, it told rightly whether a magnet has a net moment or is an antiferromagnet in 4 of 7, gave moments to 7 of 18 that have no magnetic order, and made weak magnets' moments several times too large. Its competing phases and elements may have used any of our builds. Put on one zero, their energies agreed within 0.13 meV per atom in nine of ten, but about one magnetic run in fifty ended in another state."}, "notes": ["The moments are spins alone, and a site's is that within a sphere whose radius is about 0.4 of its atom's shortest bond.", "The values with spin–orbit coupling rest on a further run, with no atom moved and the spins started along c. All the others leave it out.", "The polarisation is averaged over about 0.1 eV.", "r²SCAN can give a metal moments that are too large, or that the real one lacks, and can choose the wrong order."], "caution": "Some of these results are doubtful; see the notes after them.", "structure": {"cell": {"a": 3.995, "c": 15.989}, "sites": [["Mo", "1a", 0, 0, 0], ["Pt", "1c", 0.5, 0.5, 0], ["Pt", "1d", 0.5, 0.5, 0.5], ["Pt", "2h", 0.5, 0.5, 0.2455], ["Pt", "4i", 0, 0.5, 0.1175], ["Pt", "4i", 0, 0.5, 0.3741], ["In", "1b", 0, 0, 0.5], ["In", "2g", 0, 0, 0.2508]], "relaxed_in": "r²SCAN", "starting_structure": "a calculated one from the Alexandria database"}, "values": {"magnetic_order": "ferromagnetic", "kind_of_order_is_decided_in_this_method": false, "net_moment_μB_per_formula_unit": 0.71, "magnetisation_T": 0.033, "site_moments_μB": {"Mo": 0.66}, "spin_polarisation_at_fermi_level_percent": 9, "with_spin_orbit": {"sizes_of_spin_moments_μB": {"Mo": 0.58}, "net_spin_moment_μB_per_formula_unit": 0.59}, "without_it_on_the_same_k_points": {"sizes_of_spin_moments_μB": {"Mo": 0.55}, "net_spin_moment_μB_per_formula_unit": 0.51}, "list_of_orders": [{"order": "parallel spins", "energy_meV_per_magnetic_atom": 0}, {"order": "spins opposed in none of the Mo–Mo pairs at 4.00 Å and all at 15.99 Å", "energy_meV_per_magnetic_atom": 1.9}, {"order": "spins opposed in all of the Mo–Mo pairs at 4.00 Å and none at 15.99 Å (0.5 μB on Mo)", "energy_meV_per_magnetic_atom": 16.1}, {"order": "spins opposed in all of the Mo–Mo pairs at 4.00 Å and all at 15.99 Å (0.4 μB on Mo)", "energy_meV_per_magnetic_atom": 17.7}]}, "ground_state": {"method": "r²SCAN", "program": "dft", "energy_above_hull_meV_per_atom": 0}, "notes_on_the_results": {"notes": ["By their coarse meshes of k-points, the list's energies can be several meV off.", "The magnetic order is undecided, since the lowest states are too close to rank with confidence. One of them has opposed spins and no net moment, and the values are for another.", "This is the lowest state found from eight collinear starts. The list's distances and energies, per Mo, are from rougher runs with fewer k-points, on the structure relaxed from parallel spins. With the full k-points, and relaxed only where that promised a gain, the best other state lies 1.2 meV per Mo higher. The list leaves out the state without moments, which lies at +31."]}}